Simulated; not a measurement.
{"formula": "AsN", "space_group": "Cm", "property": "band gap", "method": {"name": "HSE06, without phonons or spin–orbit coupling, but for the values that name the coupling", "program": "dft", "known_error": "In our tests on 150 semiconductors to which it gave 1 to 4 eV, HSE06 missed the measured gap by 0.3 eV on average, and was up to about 1 eV too narrow in ionic ones."}, "notes": ["HSE06's band edges were sought on its k-mesh, at points where the ground state's bands lie at or near their edges, and where its own levels pointed to a narrower gap. So a place that symmetry doesn't fix is usually taken from those bands, and is only rough.", "The change that spin–orbit coupling makes to the gap is from HSE06 made self-consistent with it.", "In our tests on 16 gaps under 4 eV, HSE06 with the coupling was 0.2 eV narrower than measured on average, and it can be 1 eV narrower in an ionic crystal.", "Coordinates of k are in the reciprocal axes of the conventional cell."], "values": {"band_gap_eV": 2.26, "gap_type": "indirect", "valence_top_at": "zone-boundary point k = (0, 0, 0.5)", "conduction_bottom_at": "near k = (0.67, 0, −0.31)", "least_direct_gap_eV": 2.82, "least_direct_gap_at": "near k = (0.54, 0, −0.42)", "band_gap_with_spin_orbit_eV": 2.13, "least_direct_gap_with_spin_orbit_eV": 2.78}, "structure": {"cell": {"a": 6.187, "b": 3.564, "c": 9.074, "beta": 109.69}, "sites": [["As", "2a", 0, 0, 0], ["As", "2a", 0.4125, 0, 0.1604], ["N", "2a", 0.1305, 0, 0.6334], ["N", "2a", 0.9724, 0, 0.5319]], "relaxed_in": "r²SCAN+rVV10", "starting_structure": "a calculated one from the Alexandria database"}, "ground_state": {"method": "r²SCAN+rVV10", "program": "dft", "energy_above_hull_meV_per_atom": 23, "band_gap_eV": 1.9, "magnetic_order": "none"}, "notes_on_the_results": {"notes": ["The remaining notes are on the crystal's structure and ground state.", "The crystal's relaxation began in space group P1 with 4 atoms in the primitive cell, and ended within 0.03 Å of the higher symmetry of space group Cm."]}, "run_times": {"this_property": ["HSE06 single point with band energies (4 atoms, 112 k-points, bands at 14 k-points): 18 s on 16 vCPUs (AMD EPYC).", "r²SCAN+SOC single point with band energies (4 atoms, 72 k-points, with a search for the band edges over many further k-points): 21 s on 16 vCPUs (AMD EPYC).", "HSE06+SOC single point with band energies (4 atoms, 112 k-points, bands at 4 k-points): 63 s on 16 vCPUs (AMD EPYC).", "r²SCAN single point, 2 runs (4 atoms): 7 s (112 k-points) and 16 s (432 k-points) on 4 vCPUs (AMD EPYC).", "r²SCAN single point with band energies, 3 runs (4 atoms, 112 k-points): from 7 s (bands at 15 k-points) to 14 s (bands at 293 k-points) on 4 vCPUs (AMD EPYC), summing to 32 s.", "Together these used 31 vCPU-minutes."]}}